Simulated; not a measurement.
{"formula": "KLiHg2Br6", "space_group": "R-3", "property": "orbital make-up of the electronic states", "method": {"name": "r²SCAN+rVV10, with Löwdin's projections of the states", "program": "our DFT code", "known_error": "In our tests on 61 crystals, our DFT code and VASP agreed within 0.05 eV on a centre and 1 point on a share nine times in ten, but another choice of orbitals often changes a share by 10 to 60% of itself, and typically moves a centre by 0.1 eV, or by 0.3 for an early metal's d and 0.7 for a metal's p."}, "notes": ["Our DFT code projects the states on free atoms' orbitals, made orthogonal by Löwdin's method, and our own script averages over energy, so counts and shares are approximate.", "A shell's centre is the mean energy of the middle 80% of its filled states, over all its element's atoms, and its marks are the means around their 10% and 90% points. Its count includes its share of the bonds, so a formally empty shell has one too.", "Energies are from the valence-band top, and states are counted down to −17 eV. A shell may have gaps between its marks, so its centre is a mean and needn't be a level. Weight in a distant band can pull a mark far out, and the centre too.", "The shares of the highest filled and the lowest empty state are means over any states that are degenerate with them. Those within 0.3 eV can differ, since a flatter band nearby can outweigh that state.", "These states are calculated without spin–orbit coupling, which would split Br 4p and Hg 5d.", "The remaining notes are on the crystal's structure and ground state.", "The gap of a halide in r²SCAN+rVV10 is typically 25 to 35% too narrow, by our tests."], "caution": "Some of these results are doubtful; see the notes after them.", "structure": {"cell": {"a": 7.362, "c": 20.054}, "sites": [["K", "3a", 0, 0, 0], ["Li", "3b", 0, 0, 0.5], ["Hg", "6c", 0, 0, 0.2427], ["Br", "18f", 0.0061, 0.3013, 0.4214]], "relaxed_in": "r²SCAN+rVV10", "starting_structure": "a calculated one from the Alexandria database"}, "values": {"filled_shells": {"K 3p": {"electrons_per_atom": 6.0, "centre_eV": -11.59, "lower_mark_eV": -11.6, "upper_mark_eV": -11.6}, "Hg 5d": {"electrons_per_atom": 10.0, "centre_eV": -5.5, "lower_mark_eV": -5.7, "upper_mark_eV": -4.2}, "Br 4p": {"electrons_per_atom": 5.6, "centre_eV": -1.14, "lower_mark_eV": -3.2, "upper_mark_eV": -0.3}}, "shares_within_0.3_eV_of_the_valence_band_top_percent": {"Br 4p": 95, "Hg 5d": 4, "the rest": 1}, "shares_within_0.3_eV_of_the_conduction_band_bottom_percent": {"Br 4p": 35, "Hg 5d": 2, "the rest": 64}, "shares_of_the_highest_filled_state_percent": {"Br 4p": 94, "Hg 5d": 6, "the rest": 1}, "shares_of_the_lowest_empty_state_percent": {"Br 4p": 31, "Hg 5d": 2, "the rest": 67}}, "ground_state": {"method": "r²SCAN+rVV10", "program": "our DFT code", "energy_above_hull_meV_per_atom": 59, "magnetic_order": "none"}, "notes_on_the_results": {"notes": ["The highest energy at which K 3p holds most of the states is −11.57 eV, and the next band begins 5.80 eV above that.", "The rest of the states lies in shells that aren't named, such as most elements' outer s, or in no orbital, as between the atoms. At the conduction-band bottom it is so large that the named shells are a poor description. Most metals' empty p shells aren't projected on, so their neighbours' counts and shares take in part of that weight."]}, "run_times": {"this_property": ["Our DFT code, r²SCAN+rVV10 single point with density of states (10 atoms, 4×4×4 k-mesh, 9×9×9 k-mesh for the density of states): 29 s on 16 vCPUs (Intel Xeon)."]}}